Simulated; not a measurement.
{"formula": "BaZn2O3", "space_group": "Immm", "property": "point defect", "of": {"defect": "Tm on Ba's site"}, "method": {"name": "HSE06 supercell at one k-point, with the atoms held where r²SCAN left them after a search in PBEsol, and corrected for its size, with the 4f electrons of Tm held in the core, as many as Tm³⁺ has", "program": "VASP 6.6.1, with our DFT code for the band gap and the permittivities, and pydefect 0.10.1 for the correction", "known_error": "This sort of defect wasn't checked systematically, but donors' levels deeper than 0.1 eV were 0.3 eV from measured ones on average, and anion vacancies' 0.5 eV; any level at which the 4f shell of Tm gains or loses an electron is missing, and so is any charge that needs one."}, "notes": ["Charges from +1 to −1 were calculated, in a supercell of 54 atoms whose images lie 9.9 Å apart. There, at one mean-value k-point, away from Γ, VASP relaxed eleven defect structures with PBEsol, and then, with r²SCAN, the best at each charge that the defect held. A relaxation stops, often at its first step in the second functional, once it is predicted to gain under 4 meV more in the first or 8 meV in the second, and that gain is counted. One that runs out of steps may have up to 50 meV left. The size correction (after Kumagai and Oba) uses a static permittivity of 16 to 39 by axis.", "Only the nearest neighbours are listed, so longer bonds may be left out.", "The remaining notes are on the crystal's structure and ground state.", "The gap of an oxide of Zn, Cd, In or tetravalent Sn in r²SCAN is often half the real one."], "caution": "Some of these results are doubtful; see the notes after them.", "structure": {"cell": {"a": 3.531, "b": 4.31, "c": 10.47}, "sites": [["Ba", "2a", 0, 0, 0], ["Zn", "4i", 0, 0, 0.3111], ["O", "2c", 0.5, 0.5, 0], ["O", "4j", 0.5, 0, 0.2146]], "relaxed_in": "r²SCAN", "starting_structure": "a calculated one from the Alexandria database"}, "values": {"host_band_gap_eV": 3.15, "stable_charges": [1, 0], "transition_levels": [{"charges": "+1/0", "above_valence_band_eV": 3.15, "below_conduction_band_eV": 0.0, "kind": "shallow donor"}]}, "ground_state": {"method": "r²SCAN", "program": "our DFT code", "energy_above_hull_meV_per_atom": 23, "magnetic_order": "none"}, "notes_on_the_results": {"notes": ["VASP then ran HSE06 on two of the defect's structures and on the perfect cell, with the atoms held. Those are the states that were stable in r²SCAN or might become so, and the hybrid hasn't tested any other charge. The valence-band top is the perfect cell's highest level, moved by r²SCAN's step from its k-point to the true top, and the gap of 3.2 eV is HSE06's by our DFT code.", "As the Fermi level rises through the gap, the defect's charge goes from +1 to 0. (+1/0) is shallow: no deeper state of its electron was found, and a hydrogen-like model with a calculated band mass of 0.32 free-electron masses binds it by under 0.01 eV. No negative state was found to be stable in the gap.", "Counting from the valence-band top, the study from r²SCAN's energies, in the same gap, has (+1/0) shallow, under 0.01 eV from the conduction-band bottom by a hydrogen-like model.", "At a charge of +1, it has 6 O at 2.31 to 2.41 Å and 1 Zn at 2.96 Å, where Ba had 8 O at 2.79 to 2.86 Å and 2 Zn at 3.26 Å (of which 1 Zn is now 3.58 Å away and 2 O are now 3.25 Å away), and lies 0.4 Å off the site.", "In HSE06 some of the charge is in a band at a charge of 0, so that state is left out.", "The 4f electrons of Tm are held in the core, so any band edge, level or trapping that they would bring is left out. At a charge of −1 the extra electrons spread widely from each of the search's usual starting structures that settled in PBEsol, whose conduction band lies too low. So four distorted starting structures were relaxed again at a k-point where that band lies 0.47 eV higher. The lowest structure that kept those electrons localised was relaxed in r²SCAN at the usual k-point, and kept them there too.", "These further numbers aren't settled. A state at a charge of 0 isn't counted, since some of the charge is in a band. If it is counted, then by HSE06's own states, at +1 and 0, (+1/0) lies 0.42 eV inside the conduction band. The energy of so spread an electron depends on the cell. At its one k-point, the perfect crystal's lowest empty level lies 0.81 eV above the conduction-band bottom, and the electron gains up to 0.18 eV by exchange with itself.", "A shallow level's depth isn't the hybrid's own, since the model takes its mass and permittivity from the study in r²SCAN. HSE06 often makes so wide a gap too narrow, by a few tenths of an eV or, in the widest, by over 2 eV, so levels may lie further from one edge or both than is given, and one just inside the true gap may be missed."]}, "run_times": {"this_property": ["Our DFT code, r²SCAN single point (6 atoms, 128 k-points): 3 s on 4 vCPUs (AMD EPYC 9R14).", "Our DFT code, HSE06 single point (6 atoms, 128 k-points): 16 s on 16 vCPUs (AMD EPYC).", "Our DFT code, r²SCAN single point with band energies (6 atoms, 243 k-points, bands at 4 k-points): 7 s on 4 vCPUs (Intel Xeon).", "Our DFT code, r²SCAN DFPT Γ-point phonons, permittivity and Born charges with their ground state (6 atoms, 200 k-points, further k-points of its own for the field's response): 15 s on 16 vCPUs (AMD EPYC).", "pydefect, finite-size charge corrections, 12 runs: 2 to 3 s each on 4 vCPUs (AMD EPYC), summing to 25 s.", "Its runs, timed or not, include those on the perfect crystal, and the semilocal search for the defect's structures."]}}